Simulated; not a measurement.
{"formula": "Mg3FeSi2O8", "space_group": "Pmc2_1", "property": "infrared spectrum", "method": {"name": "r²SCAN+U (U = 2.5 eV on Fe), from the harmonic vibrations at Γ and the Born charges, with those charges from Berry phases, and with the electronic permittivity in HSE06", "program": "dft", "known_error": "In our tests of r²SCAN on 200 measured infrared and Raman lines of 41 crystals, half of the frequencies were within 1.6% and nine in ten within 7%, soft ones worst, but no intensity was compared with a measurement; none of those tests was on a magnet."}, "notes": ["In our tests HSE06's electronic permittivity was 5% below the measured one in MnO, and 7 to 25% below PBEsol+U's in four oxides.", "By symmetry, the optical modes are 17A2, seen in Raman spectra alone; and 24A1 + 16B1 + 24B2, seen in both Raman and infrared spectra.", "Only a few kinds of bond are examined in naming a mode's motion, so it may also stretch others.", "The lines are at their harmonic, transverse frequencies. Stability away from Γ wasn't calculated. Intensities are areas, averaged over directions and for a mole of the formula as it's written. A relative one has the largest as 100, and is null where symmetry forbids the line. Brackets give the direction of the field that is absorbed. Only the main shares of the kinetic energy are given.", "The remaining notes are on the crystal's structure and ground state.", "In our tests on oxides, the gap in r²SCAN with a U missed measured ones by 0.5 eV on average, and was about as often too wide as too narrow.", "r²SCAN+U can choose the wrong magnetic order, or give one to a crystal that really has none."], "values": {"infrared_active_lines": 64, "strongest_line_cm-1": 860, "its_intensity_km_per_mol": 1479, "total_intensity_km_per_mol": 8628, "highest_polar_longitudinal_frequency_cm-1": 1068, "lines": [{"frequency_cm-1": 85, "symmetry": "A2", "relative_intensity": null, "raman_active": true, "kinetic_energy": "O 42%, Mg 28%, Si 20%", "motion": "shifts SiO₄ groups"}, {"frequency_cm-1": 135, "symmetry": "A1 (∥ c)", "relative_intensity": 0, "raman_active": true, "kinetic_energy": "O 44%, Mg 29%, Si 22%", "motion": "shifts SiO₄ groups"}, {"frequency_cm-1": 144, "symmetry": "A2", "relative_intensity": null, "raman_active": true, "kinetic_energy": "Fe 51%, O 27%"}, {"frequency_cm-1": 151, "symmetry": "A1 (∥ c)", "relative_intensity": 0, "raman_active": true, "kinetic_energy": "Fe 67%, O 18%"}, {"frequency_cm-1": 165, "symmetry": "B1 (∥ a)", "relative_intensity": 0, "raman_active": true, "kinetic_energy": "O 42%, Fe 32%"}, {"frequency_cm-1": 180, "symmetry": "B2 (∥ b)", "relative_intensity": 1, "raman_active": true, "kinetic_energy": "Fe 59%, O 18%"}, {"frequency_cm-1": 184, "symmetry": "A2", "relative_intensity": null, "raman_active": true, "kinetic_energy": "Mg 60%, O 33%"}, {"frequency_cm-1": 196, "symmetry": "B1 (∥ a)", "relative_intensity": 0, "raman_active": true, "kinetic_energy": "Mg 63%, O 31%"}, {"frequency_cm-1": 200, "symmetry": "B2 (∥ b)", "relative_intensity": 0, "raman_active": true, "kinetic_energy": "O 39%, Mg 24%, Si 20%", "motion": "shifts SiO₄ groups"}, {"frequency_cm-1": 203, "symmetry": "A1 (∥ c)", "relative_intensity": 1, "raman_active": true, "kinetic_energy": "Fe 41%, O 26%, Si 21%"}, {"frequency_cm-1": 204, "symmetry": "B2 (∥ b)", "relative_intensity": 0, "raman_active": true, "kinetic_energy": "Fe 60%, O 21%"}, {"frequency_cm-1": 227, "symmetry": "A2", "relative_intensity": null, "raman_active": true, "kinetic_energy": "O 59%, Mg 26%, Fe 15%", "motion": "turns SiO₄ groups"}, {"frequency_cm-1": 229, "symmetry": "A1 (∥ c)", "relative_intensity": 0, "raman_active": true, "kinetic_energy": "Mg 34%, O 30%, Fe 24%"}, {"frequency_cm-1": 231, "symmetry": "B1 (∥ a)", "relative_intensity": 8, "raman_active": true, "kinetic_energy": "Fe 33%, Mg 32%, O 30%"}, {"frequency_cm-1": 240, "symmetry": "B2 (∥ b)", "relative_intensity": 2, "raman_active": true, "kinetic_energy": "O 38%, Si 23%, Fe 21%", "motion": "shifts SiO₄ groups"}, {"frequency_cm-1": 242, "symmetry": "A2", "relative_intensity": null, "raman_active": true, "kinetic_energy": "O 57%, Mg 38%", "motion": "stretches Mg–O"}, {"frequency_cm-1": 261, "symmetry": "B2 (∥ b)", "relative_intensity": 2, "raman_active": true, "kinetic_energy": "Mg 64%, O 20%"}, {"frequency_cm-1": 264, "symmetry": "A1 (∥ c)", "relative_intensity": 16, "raman_active": true, "kinetic_energy": "O 42%, Fe 33%, Si 22%", "motion": "shifts SiO₄ groups"}, {"frequency_cm-1": 274, "symmetry": "B1 (∥ a)", "relative_intensity": 0, "raman_active": true, "kinetic_energy": "Mg 73%, O 24%"}, {"frequency_cm-1": 279, "symmetry": "A2", "relative_intensity": null, "raman_active": true, "kinetic_energy": "Mg 53%, O 42%", "motion": "stretches Mg–O"}, {"frequency_cm-1": 283, "symmetry": "A1 (∥ c)", "relative_intensity": 16, "raman_active": true, "kinetic_energy": "Mg 71%", "motion": "stretches Mg–O"}, {"frequency_cm-1": 289, "symmetry": "B1 (∥ a)", "relative_intensity": 6, "raman_active": true, "kinetic_energy": "O 54%, Mg 30%, Si 15%"}, {"frequency_cm-1": 294, "symmetry": "B1 (∥ a)", "relative_intensity": 4, "raman_active": true, "kinetic_energy": "O 78%, Mg 20%", "motion": "turns SiO₄ groups"}, {"frequency_cm-1": 299, "symmetry": "A1 (∥ c)", "relative_intensity": 1, "raman_active": true, "kinetic_energy": "Mg 41%, O 41%, Si 16%", "motion": "stretches Mg–O"}, {"frequency_cm-1": 299, "symmetry": "A2", "relative_intensity": null, "raman_active": true, "kinetic_energy": "O 48%, Si 23%, Fe 17%"}, {"frequency_cm-1": 305, "symmetry": "B2 (∥ b)", "relative_intensity": 0, "raman_active": true, "kinetic_energy": "Mg 35%, O 31%, Si 30%"}, {"frequency_cm-1": 306, "symmetry": "B1 (∥ a)", "relative_intensity": 1, "raman_active": true, "kinetic_energy": "O 56%, Mg 24%, Si 16%"}, {"frequency_cm-1": 311, "symmetry": "B2 (∥ b)", "relative_intensity": 0, "raman_active": true, "kinetic_energy": "Mg 42%, O 40%, Si 17%"}, {"frequency_cm-1": 326, "symmetry": "A1 (∥ c)", "relative_intensity": 0, "raman_active": true, "kinetic_energy": "O 91%", "motion": "turns SiO₄ groups"}, {"frequency_cm-1": 329, "symmetry": "A2", "relative_intensity": null, "raman_active": true, "kinetic_energy": "Mg 56%, O 38%", "motion": "stretches Mg–O"}, {"frequency_cm-1": 339, "symmetry": "A1 (∥ c)", "relative_intensity": 20, "raman_active": true, "kinetic_energy": "Mg 65%, O 32%", "motion": "stretches Mg–O"}, {"frequency_cm-1": 341, "symmetry": "B2 (∥ b)", "relative_intensity": 0, "raman_active": true, "kinetic_energy": "O 83%", "motion": "turns SiO₄ groups"}, {"frequency_cm-1": 346, "symmetry": "B1 (∥ a)", "relative_intensity": 0, "raman_active": true, "kinetic_energy": "O 70%, Mg 26%", "motion": "turns SiO₄ groups"}, {"frequency_cm-1": 348, "symmetry": "B2 (∥ b)", "relative_intensity": 1, "raman_active": true, "kinetic_energy": "Mg 41%, O 41%"}, {"frequency_cm-1": 352, "symmetry": "A2", "relative_intensity": null, "raman_active": true, "kinetic_energy": "O 79%, Mg 19%", "motion": "turns SiO₄ groups"}, {"frequency_cm-1": 362, "symmetry": "A2", "relative_intensity": null, "raman_active": true, "kinetic_energy": "O 95%", "motion": "turns SiO₄ groups"}, {"frequency_cm-1": 368, "symmetry": "B2 (∥ b)", "relative_intensity": 22, "raman_active": true, "kinetic_energy": "O 66%, Mg 33%", "motion": "stretches Mg–O"}, {"frequency_cm-1": 386, "symmetry": "A1 (∥ c)", "relative_intensity": 9, "raman_active": true, "kinetic_energy": "O 59%, Mg 40%"}, {"frequency_cm-1": 395, "symmetry": "B2 (∥ b)", "relative_intensity": 47, "raman_active": true, "kinetic_energy": "Mg 50%, O 47%"}, {"frequency_cm-1": 399, "symmetry": "A1 (∥ c)", "relative_intensity": 1, "raman_active": true, "kinetic_energy": "O 58%, Mg 38%", "motion": "stretches Mg–O"}, {"frequency_cm-1": 400, "symmetry": "B1 (∥ a)", "relative_intensity": 5, "raman_active": true, "kinetic_energy": "O 94%", "motion": "turns SiO₄ groups"}, {"frequency_cm-1": 404, "symmetry": "B1 (∥ a)", "relative_intensity": 0, "raman_active": true, "kinetic_energy": "O 99%", "motion": "bends SiO₄ groups"}, {"frequency_cm-1": 413, "symmetry": "A1 (∥ c)", "relative_intensity": 0, "raman_active": true, "kinetic_energy": "O 80%, Mg 16%", "motion": "bends SiO₄ groups"}, {"frequency_cm-1": 418, "symmetry": "B1 (∥ a)", "relative_intensity": 43, "raman_active": true, "kinetic_energy": "Mg 71%, O 24%", "motion": "stretches Mg–O"}, {"frequency_cm-1": 422, "symmetry": "A2", "relative_intensity": null, "raman_active": true, "kinetic_energy": "Mg 66%, O 30%", "motion": "stretches Mg–O"}, {"frequency_cm-1": 422, "symmetry": "B2 (∥ b)", "relative_intensity": 0, "raman_active": true, "kinetic_energy": "O 87%", "motion": "bends SiO₄ groups"}, {"frequency_cm-1": 434, "symmetry": "A2", "relative_intensity": null, "raman_active": true, "kinetic_energy": "O 97%", "motion": "bends SiO₄ groups"}, {"frequency_cm-1": 449, "symmetry": "A1 (∥ c)", "relative_intensity": 15, "raman_active": true, "kinetic_energy": "Mg 51%, O 48%", "motion": "stretches Mg–O"}, {"frequency_cm-1": 463, "symmetry": "B2 (∥ b)", "relative_intensity": 1, "raman_active": true, "kinetic_energy": "O 61%, Mg 28%", "motion": "bends SiO₄ groups"}, {"frequency_cm-1": 469, "symmetry": "A2", "relative_intensity": null, "raman_active": true, "kinetic_energy": "O 77%, Mg 17%", "motion": "bends SiO₄ groups"}, {"frequency_cm-1": 470, "symmetry": "B1 (∥ a)", "relative_intensity": 8, "raman_active": true, "kinetic_energy": "O 80%", "motion": "bends SiO₄ groups"}, {"frequency_cm-1": 498, "symmetry": "A1 (∥ c)", "relative_intensity": 10, "raman_active": true, "kinetic_energy": "O 59%, Mg 26%, Si 15%", "motion": "bends SiO₄ groups"}, {"frequency_cm-1": 501, "symmetry": "B2 (∥ b)", "relative_intensity": 18, "raman_active": true, "kinetic_energy": "Mg 61%, O 38%", "motion": "stretches Mg–O"}, {"frequency_cm-1": 507, "symmetry": "B1 (∥ a)", "relative_intensity": 23, "raman_active": true, "kinetic_energy": "O 80%", "motion": "bends SiO₄ groups"}, {"frequency_cm-1": 512, "symmetry": "A2", "relative_intensity": null, "raman_active": true, "kinetic_energy": "O 77%, Si 16%", "motion": "bends SiO₄ groups"}, {"frequency_cm-1": 515, "symmetry": "A1 (∥ c)", "relative_intensity": 4, "raman_active": true, "kinetic_energy": "O 73%, Mg 19%", "motion": "bends SiO₄ groups"}, {"frequency_cm-1": 521, "symmetry": "B2 (∥ b)", "relative_intensity": 0, "raman_active": true, "kinetic_energy": "O 83%", "motion": "bends SiO₄ groups"}, {"frequency_cm-1": 534, "symmetry": "A1 (∥ c)", "relative_intensity": 2, "raman_active": true, "kinetic_energy": "O 78%, Si 19%", "motion": "bends SiO₄ groups"}, {"frequency_cm-1": 566, "symmetry": "B2 (∥ b)", "relative_intensity": 0, "raman_active": true, "kinetic_energy": "O 83%", "motion": "bends SiO₄ groups"}, {"frequency_cm-1": 579, "symmetry": "A2", "relative_intensity": null, "raman_active": true, "kinetic_energy": "O 87%", "motion": "bends SiO₄ groups"}, {"frequency_cm-1": 585, "symmetry": "B1 (∥ a)", "relative_intensity": 0, "raman_active": true, "kinetic_energy": "O 87%", "motion": "bends SiO₄ groups"}, {"frequency_cm-1": 592, "symmetry": "B2 (∥ b)", "relative_intensity": 17, "raman_active": true, "kinetic_energy": "O 67%, Si 27%", "motion": "bends SiO₄ groups"}, {"frequency_cm-1": 597, "symmetry": "A1 (∥ c)", "relative_intensity": 0, "raman_active": true, "kinetic_energy": "O 74%, Si 24%", "motion": "bends SiO₄ groups"}, {"frequency_cm-1": 616, "symmetry": "A1 (∥ c)", "relative_intensity": 0, "raman_active": true, "kinetic_energy": "O 67%, Si 24%", "motion": "bends SiO₄ groups"}, {"frequency_cm-1": 618, "symmetry": "B2 (∥ b)", "relative_intensity": 0, "raman_active": true, "kinetic_energy": "O 73%, Si 23%", "motion": "bends SiO₄ groups"}, {"frequency_cm-1": 822, "symmetry": "A1 (∥ c)", "relative_intensity": 2, "raman_active": true, "kinetic_energy": "O 79%, Si 21%", "motion": "stretches Si–O"}, {"frequency_cm-1": 831, "symmetry": "B2 (∥ b)", "relative_intensity": 0, "raman_active": true, "kinetic_energy": "O 94%", "motion": "stretches Si–O"}, {"frequency_cm-1": 832, "symmetry": "A1 (∥ c)", "relative_intensity": 13, "raman_active": true, "kinetic_energy": "O 92%", "motion": "stretches Si–O"}, {"frequency_cm-1": 836, "symmetry": "B2 (∥ b)", "relative_intensity": 0, "raman_active": true, "kinetic_energy": "O 83%, Si 16%", "motion": "stretches Si–O"}, {"frequency_cm-1": 848, "symmetry": "A1 (∥ c)", "relative_intensity": 11, "raman_active": true, "kinetic_energy": "O 78%, Si 21%", "motion": "stretches Si–O"}, {"frequency_cm-1": 859, "symmetry": "B2 (∥ b)", "relative_intensity": 0, "raman_active": true, "kinetic_energy": "O 77%, Si 22%", "motion": "stretches Si–O"}, {"frequency_cm-1": 860, "symmetry": "B1 (∥ a)", "relative_intensity": 100, "raman_active": true, "kinetic_energy": "O 58%, Si 42%", "motion": "stretches Si–O antisymmetrically"}, {"frequency_cm-1": 866, "symmetry": "A2", "relative_intensity": null, "raman_active": true, "kinetic_energy": "O 56%, Si 44%", "motion": "stretches Si–O antisymmetrically"}, {"frequency_cm-1": 873, "symmetry": "A1 (∥ c)", "relative_intensity": 55, "raman_active": true, "kinetic_energy": "O 67%, Si 31%", "motion": "stretches Si–O antisymmetrically"}, {"frequency_cm-1": 901, "symmetry": "A2", "relative_intensity": null, "raman_active": true, "kinetic_energy": "O 56%, Si 43%", "motion": "stretches Si–O antisymmetrically"}, {"frequency_cm-1": 910, "symmetry": "B1 (∥ a)", "relative_intensity": 1, "raman_active": true, "kinetic_energy": "O 54%, Si 46%", "motion": "stretches Si–O antisymmetrically"}, {"frequency_cm-1": 956, "symmetry": "B2 (∥ b)", "relative_intensity": 20, "raman_active": true, "kinetic_energy": "O 56%, Si 41%", "motion": "stretches Si–O antisymmetrically"}, {"frequency_cm-1": 965, "symmetry": "A1 (∥ c)", "relative_intensity": 0, "raman_active": true, "kinetic_energy": "O 57%, Si 43%", "motion": "stretches Si–O antisymmetrically"}, {"frequency_cm-1": 972, "symmetry": "B2 (∥ b)", "relative_intensity": 40, "raman_active": true, "kinetic_energy": "O 56%, Si 43%", "motion": "stretches Si–O antisymmetrically"}, {"frequency_cm-1": 980, "symmetry": "B2 (∥ b)", "relative_intensity": 28, "raman_active": true, "kinetic_energy": "O 56%, Si 43%", "motion": "stretches Si–O antisymmetrically"}, {"frequency_cm-1": 985, "symmetry": "A1 (∥ c)", "relative_intensity": 1, "raman_active": true, "kinetic_energy": "O 54%, Si 46%", "motion": "stretches Si–O antisymmetrically"}]}, "structure": {"cell": {"a": 6.029, "b": 4.757, "c": 10.269}, "sites": [["Mg", "2a", 0, 0.2418, 0], ["Mg", "4c", 0.2502, 0.2518, 0.2773], ["Fe", "2b", 0.5, 0.2691, 0.5557], ["Si", "2a", 0, 0.3212, 0.6846], ["Si", "2b", 0.5, 0.1717, 0.8714], ["O", "2a", 0, 0.018, 0.1858], ["O", "2a", 0, 0.4712, 0.8301], ["O", "2b", 0.5, 0.0195, 0.7263], ["O", "2b", 0.5, 0.4892, 0.3633], ["O", "4c", 0.2129, 0.4726, 0.6142], ["O", "4c", 0.2803, 0.0289, 0.9387]], "relaxed_in": "r²SCAN+U (U = 2.5 eV on Fe)", "starting_structure": "a calculated one from the Materials Project"}, "ground_state": {"method": "r²SCAN+U", "program": "dft", "energy_above_hull_meV_per_atom": 1, "magnetic_order": "antiferromagnetic"}, "notes_on_the_results": {"notes": ["The Born charges, as means over directions and each element's atoms, are 2.07 for Mg, 2.28 for Fe, 2.97 for Si and −1.80 for O. A line's dipole needn't follow from the mean Born charges, since their principal values run from −2.46 to −1.45 for O."]}, "run_times": {"this_property": ["r²SCAN+U finite-difference Γ-point phonons with their ground state (56 atoms, 16 k-points, spin-polarised): 3.4 h on 16 vCPUs (AMD EPYC).", "r²SCAN+U single point with Berry-phase polarisation, 39 runs (56 atoms, 3×3×3 k-mesh, spin-polarised): 4.3 to 8.5 min each on 16 vCPUs, summing to 4.1 h.", "r²SCAN+U single point with Berry-phase polarisation, 12 runs (56 atoms, 3×3×3 k-mesh, spin-polarised): 26 to 36 s each on one H100 GPU, summing to 6.6 min.", "HSE06 single point (56 atoms, 8 k-points, spin-polarised): 12 min on 16 vCPUs (AMD EPYC).", "HSE06 DFPT permittivity and Born charges with their ground state (56 atoms, 8 k-points, spin-polarised): 49 min on 32 vCPUs (AMD EPYC).", "Together these used 150 vCPU-hours and 6.6 min of an H100."]}}